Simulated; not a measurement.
{"series": "Ni(Cp)* → Ni(cyclo[CCHCHCHCH])* + H* (Cp is cyclopentadienyl, C5H5) on NiSi₂(111)", "what_changes": "the layer that covers the face", "about": "These values are gathered from the members' own records, and the series may have further members that aren't given here. A pair of members is compared in the methods that have both. The methods disagree on it if two put it in opposite orders, each by more than any stated margin, and it's otherwise too close to tell if one is within that margin. Signs are counted likewise. A percentage is null where the mean size is within the margin. Agreement between methods doesn't show that they're right.", "quantities": [{"quantity": "the top above the reactants, in eV", "methods_and_checks": ["Plane-wave PAW DFT. rev-vdW-DF2 made the structures and vibrations, from starts that learned potentials proposed, and r²SCAN+rVV10, optB88-vdW and RPBE are single points on those structures. optB88-vdW is close kin to rev-vdW-DF2, so their agreement shows little. RPBE has no dispersion, so it binds large fragments too weakly, to the slab and to each other. A star marks what is adsorbed. Energies are electronic, with no zero-point energy unless they say so. PET-MAD ran with D3 dispersion. A covered cell keeps its whole layer, and no barrier to getting through that is counted. Against 15 barriers of small molecules on Ru, Rh, Ir and NiAl, derived from measurements (three are those of functionals that match molecular beams, one of them RPBE), the mean absolute error was 0.41 eV (46% of the mean size) in rev-vdW-DF2, 0.50 (55%) in r²SCAN+rVV10, 0.35 (39%) in optB88-vdW and 0.16 (18%) in RPBE. On average rev-vdW-DF2 put the 7 from the gas 0.56 eV (77%) too low, the 5 splittings on the surface 0.29 eV (31%) too low and the 3 recombinations 0.28 eV (22%) too high. In rev-vdW-DF2, 29 differences between them of over 0.2 eV (0.87 on average) were 58% off, and 86% had the right sign. So rev-vdW-DF2 missed our pass mark (0.2 eV and 25%, with differences under 50% off and 85% right in sign). RPBE met it. Trends between faces are barely tested. No measured case had a halogen, a precursor or a large ligand, or was on Mo or a silicide. That check is of clean faces. Among spectators only two values were checked, water's binding among O on Ru and CO's barrier to burning among O on Rh (with 0.44 of a layer, against the measured 0.5), and the mean absolute error was 0.18 eV (20% of the mean size) in rev-vdW-DF2, 0.33 (37%) in r²SCAN+rVV10, 0.18 (21%) in optB88-vdW and 0.27 (30%) in RPBE. These are too few for a pass."], "members": [{"member": "none", "rev-vdW-DF2": 1.84, "r²SCAN+rVV10": 1.97, "optB88-vdW": 1.83, "RPBE": 1.77}, {"member": "Ni*, 18 in the cell, or 15.6 a nm²", "note": "Its own record lists doubts.", "rev-vdW-DF2": 0.93, "r²SCAN+rVV10": 0.91, "optB88-vdW": 1.04, "RPBE": 1.33}], "agreement": {"margin": 0.05, "all methods but RPBE": {"on_each_member's_sign": {"agree": 2, "disagree": 0}, "on_each_pair's_order": {"agree": 1, "disagree": 0}}, "all methods": {"on_each_member's_sign": {"agree": 2, "disagree": 0}, "on_each_pair's_order": {"agree": 1, "disagree": 0}}, "r²SCAN+rVV10 against rev-vdW-DF2": {"on_each_member's_sign": {"agree": 2, "disagree": 0}, "on_each_pair's_order": {"agree": 1, "disagree": 0}, "mean_difference": 0.055, "mean_absolute_difference_as_percent_of_the_mean_size": 5.4, "mean_absolute_difference_in_changes_between_members_as_percent_of_their_mean_size": 16.5}, "optB88-vdW against rev-vdW-DF2": {"on_each_member's_sign": {"agree": 2, "disagree": 0}, "on_each_pair's_order": {"agree": 1, "disagree": 0}, "mean_difference": 0.05, "mean_absolute_difference_as_percent_of_the_mean_size": 4.3, "mean_absolute_difference_in_changes_between_members_as_percent_of_their_mean_size": 13.2}, "RPBE against rev-vdW-DF2": {"on_each_member's_sign": {"agree": 2, "disagree": 0}, "on_each_pair's_order": {"agree": 1, "disagree": 0}, "mean_difference": 0.165, "mean_absolute_difference_as_percent_of_the_mean_size": 17.0, "mean_absolute_difference_in_changes_between_members_as_percent_of_their_mean_size": 51.6}}}]}